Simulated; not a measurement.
{"formula": "Cu2InGaSe4", "space_group": "I-42m", "property": "band gap under pressure", "method": {"name": "r²SCAN, from cells of slightly less and more volume with the shape and atoms relaxed, at 0 K", "program": "dft", "known_error": "In our tests of r²SCAN on nine mostly stiff crystals without moments, the gap's dE/d ln V was on average 1.0 eV from the measured one and its dE/dP 7 meV per GPa, though a soft crystal's error per GPa can be many times that."}, "notes": ["The remaining notes are on the crystal's structure and ground state.", "r²SCAN puts Cu's and Ag's filled d levels too high, so such a compound's gap is typically 0.6 to 1.1 eV too narrow, and can close."], "structure": {"cell": {"a": 5.708, "c": 11.356}, "sites": [["Cu", "4d", 0, 0.5, 0.25], ["In", "2a", 0, 0, 0], ["Ga", "2b", 0, 0, 0.5], ["Se", "8i", 0.2359, 0.2359, 0.3658]], "relaxed_in": "r²SCAN", "starting_structure": "a calculated one from the Alexandria database"}, "values": {"gap_slope_with_pressure_meV_per_GPa": 49.3, "gap_slope_with_log_volume_eV": -3.24, "least_direct_gap_slope_with_log_volume_eV": -3.24, "hydrostatic_bulk_modulus_GPa": 65.7}, "ground_state": {"method": "r²SCAN", "program": "dft", "energy_above_hull_meV_per_atom": 5, "band_gap_eV": 0.11, "magnetic_order": "none"}, "notes_on_the_results": {"notes": ["With 1% less and more volume (steps of 0.01 in ln V), and the shape and atoms relaxed, the pressure changes by +0.67 and −0.64 GPa, which is a bulk modulus of 65.7 GPa. Each 1% of volume changes a by 0.32% and c by 0.35%.", "The r²SCAN gap changes by +33 meV when squeezed and by −32 meV when stretched, so dE/d ln V is −3.24 eV and dE/dP is 49.3 meV per GPa.", "The gap stays direct, so the least direct gap has nearly the same slope."]}, "run_times": {"this_property": ["r²SCAN relaxation in a fixed cell, 5 runs (8 atoms, 200 k-points): from 18 s (1 step) to 37 s (3 steps) on 4 vCPUs (AMD EPYC), summing to 2.2 min.", "r²SCAN single point with band energies, 3 runs (8 atoms): from 18 s (147 k-points, bands at 70 k-points) to 26 s (200 k-points, bands at 105 k-points) on 4 vCPUs (AMD EPYC), summing to 64 s.", "Together these used 13 vCPU-minutes."]}}